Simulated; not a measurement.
{"formula": "RbAl(SO4)2", "space_group": "C2/m", "property": "Bader charges", "method": {"name": "r²SCAN, with Bader's analysis of the density", "program": "our DFT code", "known_error": "In our tests on over 100 crystals, our DFT code's and VASP's mean charges of an element differed by 0.01 e in the median, and by about 0.3 e at most, in perchlorates, where our DFT code's match a calculation with all the electrons."}, "notes": ["Sites are numbered by element in the order of the structure's list, and are given only where an element's atoms differ by 0.05 e or more.", "A Bader charge is not an oxidation state: in a salt it's usually smaller, and in an alloy it also counts how the atoms share the space.", "Our own script averages the atoms' charges, and gives any maximum of the density on a bond between two like atoms of a non-metal or metalloid to those atoms.", "The remaining notes are on the crystal's structure and ground state.", "The gap in r²SCAN is typically 20 to 30% too narrow, by our tests."], "structure": {"cell": {"a": 8.043, "b": 5.035, "c": 8.182, "beta": 95.52}, "sites": [["Rb", "2a", 0, 0, 0], ["Al", "2c", 0, 0, 0.5], ["S", "4i", 0.3699, 0, 0.6866], ["O", "4i", 0.2288, 0, 0.5579], ["O", "4i", 0.32, 0, 0.8519], ["O", "8j", 0.0256, 0.2611, 0.3368]], "relaxed_in": "r²SCAN", "starting_structure": "a calculated one from the Open Quantum Materials Database"}, "values": {"mean_charges_e": {"Rb": 0.92, "Al": 2.63, "S": 4.14, "O": -1.48}, "charges_of_unlike_sites_e": {"O1": -1.5, "O2": -1.43, "O3": -1.5}, "mean_basin_volumes_Å3": {"Rb": 26.0, "Al": 3.2, "S": 3.4, "O": 15.3}}, "ground_state": {"method": "r²SCAN", "program": "our DFT code", "energy_above_hull_meV_per_atom": 0, "magnetic_order": "none"}, "notes_on_the_results": {"notes": ["The basins leave out 4% of the cell, where the density is under 0.001 electrons per bohr³."]}, "run_times": {"this_property": ["Our DFT code, r²SCAN single point with Bader charges (12 atoms, 256 k-points): 46 s on 4 vCPUs (Intel Xeon)."]}}